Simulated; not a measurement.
{"material": "amorphous SiO₂", "defect": "Se in place of Si", "method": "These results are calculated by density functional theory, in the hybrid HSE06 unless a key names another functional. The film is modelled by 6 periodic cells, with no surface, which were chosen from 12 for a low energy, a wide gap and few dangling bonds. First the learned potential PET-MAD-S 1.6 quenched them from the melt at about 80 K/ps, with springs to keep hot anions from pairing. r²SCAN then aged each by keeping whichever of over 100 local disturbances lowered it, and r²SCAN+rVV10 relaxed it to zero stress. Plain r²SCAN then relaxed its atoms once more. Each site is a random Si atom of a cell. The film only relaxes about the defect, and isn't melted or annealed with it, so an impurity that was there during growth may be bonded otherwise. Our plane-wave PAW DFT code relaxed each charge at fixed volume and spin, first in r²SCAN (500 eV) from distorted starts and from the neighbouring charges' structures, and then in HSE06 (450 eV) from the best of those, at the k-point (¼, ¼, ¼), with Γ too for the band edges. Spin–orbit coupling and zero-point motion are left out. Charged cells have Kumagai and Oba's correction, and vertical levels that of Gake et al., both in our own code, with the film's dielectric constants from perturbation theory in r²SCAN, at Γ in one to three of its cells.", "known_error": "In our tests, mostly on vacancies, H and main-group guests in oxides and nitrides, a site's thermodynamic level in HSE06 moved by 0.05 eV in VASP at the same structures (root mean square), by 0.2 in a cell four times as large, and by 0.2 with 60% more starts, which moved a mean of six sites by 0.1. Most hardly moved, and a few by 1 eV or more. Those starts moved HSE06's vertical levels by 0.4 eV, and formation energies in both HSE06 and r²SCAN by 0.2, apart from two sites in Si₃N₄. Where we compared them, HSE06's gaps of such cells lay from about 1.5 eV under measured ones (SiO₂ and AlN) to about 1 over (Nb₂O₅), so whether a level near an edge is in a real film's gap isn't settled.", "check_against_measurements": "In HSE06, eleven vertical levels in amorphous oxides were 0.9 eV from measured absorption, photoemission and detrapping energies (root mean square), which misses our bar of 0.6, though an absorption also has the attraction that these leave out. The error in a change was 1.2 eV, against 2.1 for predicting none. HSE06's thermodynamic levels in two silicate glasses failed against redox potentials in melts: under 80% of pairs were in order, and changes were worse than predicting none. A melt compensates each charge and these cells don't, and the errors follow the defect's charge, by about 1 eV for each unit.", "warnings": ["Some of these results are doubtful; see the notes after them."], "definitions": "A level is the Fermi level at which two relaxed charges are equal in energy, whatever barrier lies between them. A vertical level keeps the atoms of its first charge, and has no attraction between electron and hole. Each method's edges are its own highest filled and lowest empty levels of the same cell with nothing added. They can be tail states, and they and the film's own traps can lie on the miscoordinated atoms that a fast quench leaves. U is the level at which a charge gains an electron less that at which it loses one. It is given only at sites where every carrier is on or beside the defect, and the spin on the Se changes in both steps with no bond between anions made or broken, so its mean needn't be the difference of the mean levels. A carrier counts as spread if under about half of it lies in a sphere of 15 atoms' volume. So small a cell can't hold a shallow, hydrogen-like state. A state with no unpaired electron is spin-restricted. Each method has its own state of each charge, which is the lowest that it found, except that one with a spread carrier has to be 0.7 eV lower to count, and one with a carrier trapped elsewhere 0.5 eV. Charges that weren't tried can be lower, as the film itself can trap further carriers. A bond is any contact within 0.45 Å of the covalent radii's sum that no third atom bridges at over 80°. Formation energies have the Fermi level at the method's own valence edge, and exchange atoms with trigonal Se and Si. They leave out what the glass itself gained, where undoing the defect shows a gain. If the Se held all the change, its formal valence would be the charge plus 4. An atom's spin or share is that in its Voronoi cell.", "charges_tried": ["+2", "+1", "0", "−1"], "site": "2 of 6", "place_angstrom": [2.07, 3.68, 6.87], "bonds_of_the_Si_that_was_there_in_r2scan": "O at 1.59, O at 1.60, O at 1.61, O at 1.62 Å", "the_host_cells_atoms_by_number_of_bonds_in_r2scan": {"O": {"2": 72}, "Si": {"4": 36}}, "structure_before_relaxing_made_from_the_r2scan_host": {"lattice_angstrom": [[11.727, 0.015, -0.007], [0.015, 11.403, 0.171], [-0.007, 0.171, 11.573]], "positions_angstrom": {"O1": [3.82, 2.45, 1.67], "O2": [4.86, 1.62, 11.24], "O3": [5.85, 9.45, 1.54], "O4": [7.17, 10.68, 3.38], "O5": [0.85, 3.22, 7.81], "O6": [8.36, 8.76, 2.03], "O7": [6.43, 3.31, 5.99], "O8": [9.11, 4.17, 11.43], "O9": [11.18, 3.27, 10.03], "O10": [3.22, 9.47, 1.35], "O11": [8.32, 3.77, 4.19], "O12": [1.16, 5.36, 11.24], "O13": [7.91, 1.78, 7.53], "O14": [8.79, 6.46, 0.84], "O15": [11.63, 5.28, 2.88], "O16": [5.78, 6.83, 11.23], "O17": [3.09, 5.37, 9.44], "O18": [7.32, 2.04, 10.7], "O19": [3.64, 5.29, 0.4], "O20": [8.17, 5.28, 6.36], "O21": [9.35, 11.15, 6.89], "O22": [2.46, 0.52, 0.26], "O23": [4.16, 6.84, 4.23], "O24": [1.59, 3.27, 2.78], "O25": [9.71, 1.6, 11.51], "O26": [4.35, 0.02, 2.32], "O27": [10.11, 4.2, 7.78], "O28": [1.82, 3.36, 5.32], "O29": [9.74, 2.1, 5.67], "O30": [3.39, 2.97, 7.4], "O31": [10.5, 1.63, 8.13], "O32": [2.71, 7.66, 7.98], "O33": [7.91, 6.12, 9.99], "O34": [2.26, 5.29, 6.94], "O35": [10.15, 9.5, 11.03], "O36": [11.37, 3.28, 1.02], "O37": [10.45, 6.17, 10.46], "O38": [9.48, 6.71, 3.33], "O39": [6.07, 1.78, 3.05], "O40": [0.41, 8.67, 6.94], "O41": [2.91, 10.07, 10.35], "O42": [8.49, 11.21, 10.05], "O43": [2.39, 10.21, 7.74], "O44": [5.48, 5.63, 2.1], "O45": [10.49, 5.0, 5.21], "O46": [3.56, 0.79, 8.89], "O47": [9.61, 8.83, 5.98], "O48": [8.69, 1.38, 3.32], "O49": [3.83, 4.37, 3.79], "O50": [10.86, 8.05, 1.54], "O51": [5.88, 4.16, 11.47], "O52": [2.65, 8.63, 5.55], "O53": [0.72, 6.24, 8.84], "O54": [0.58, 7.9, 10.9], "O55": [0.8, 9.96, 0.5], "O56": [4.88, 9.89, 8.46], "O57": [7.2, 9.56, 7.13], "O58": [11.51, 7.32, 4.8], "O59": [6.25, 5.4, 4.52], "O60": [7.83, 11.16, 0.94], "O61": [7.63, 8.71, 10.56], "O62": [7.03, 0.81, 5.27], "O63": [10.34, 6.71, 7.13], "O64": [10.8, 2.86, 3.47], "O65": [5.33, 1.24, 7.14], "O66": [3.54, 1.84, 4.09], "O67": [5.32, 2.93, 9.14], "O68": [4.46, 9.29, 3.81], "O69": [5.12, 8.33, 6.26], "O70": [9.31, 9.15, 8.58], "O71": [6.15, 7.63, 8.66], "O72": [2.7, 3.19, 10.94], "Si73": [8.33, 0.85, 11.11], "Si74": [0.28, 6.41, 10.38], "Si75": [0.06, 3.68, 2.53], "Si76": [5.88, 2.74, 10.65], "Si77": [4.47, 9.85, 2.3], "Si78": [10.8, 6.07, 4.03], "Si79": [5.82, 8.86, 7.63], "Si80": [11.47, 8.79, 0.22], "Si81": [9.37, 1.3, 7.03], "Si82": [6.67, 1.8, 6.49], "Si83": [3.46, 10.57, 8.91], "Si84": [10.33, 3.1, 11.4], "Si85": [8.88, 9.63, 10.06], "Si86": [6.84, 7.34, 10.1], "Si87": [11.11, 3.1, 8.43], "Si88": [3.4, 1.83, 0.23], "Si89": [8.82, 9.66, 7.13], "Si90": [2.02, 8.8, 7.04], "Si91": [7.33, 9.98, 1.93], "Si92": [4.92, 5.55, 3.63], "Si93": [2.36, 10.31, 0.25], "Si94": [4.12, 8.26, 4.99], "Si95": [10.93, 7.91, 6.2], "Si96": [4.49, 1.52, 2.82], "Si97": [7.23, 0.81, 3.68], "Si98": [7.3, 4.45, 5.26], "Si99": [9.41, 2.56, 4.17], "Si100": [9.04, 5.75, 11.09], "Si101": [2.69, 3.24, 3.97], "Si102": [2.24, 6.15, 8.3], "Si103": [2.64, 4.81, 10.9], "Si104": [4.38, 2.0, 8.19], "Si105": [9.36, 7.51, 1.93], "Si106": [5.25, 5.38, 0.51], "Si107": [9.77, 5.28, 6.65], "Se108": [2.07, 3.68, 6.87]}}, "gap_in_hse06_ev": 7.51, "gap_in_r2scan_ev": 6.36, "levels": [{"charges": "+2/+1", "above_valence_edge_in_hse06_ev": 1.24, "below_conduction_edge_in_hse06_ev": 6.27, "above_valence_edge_in_r2scan_ev": 0.2}, {"charges": "+1/0", "above_valence_edge_in_hse06_ev": 1.28, "below_conduction_edge_in_hse06_ev": 6.23, "above_valence_edge_in_r2scan_ev": 0.49}, {"charges": "0/−1", "above_valence_edge_in_hse06_ev": 5.91, "below_conduction_edge_in_hse06_ev": 1.6, "above_valence_edge_in_r2scan_ev": 4.86}], "vertical_levels": [{"from_charge": "+2", "to_charge": "+1", "above_valence_edge_in_hse06_ev": 4.87, "below_conduction_edge_in_hse06_ev": 2.64}, {"from_charge": "+1", "to_charge": "+2", "above_valence_edge_in_hse06_ev": -1.39, "below_conduction_edge_in_hse06_ev": 8.9, "notes_on_hse06": ["Here it lies within the valence band."]}, {"from_charge": "+1", "to_charge": "0", "above_valence_edge_in_hse06_ev": 3.0, "below_conduction_edge_in_hse06_ev": 4.51}, {"from_charge": "0", "to_charge": "+1", "above_valence_edge_in_hse06_ev": -0.03, "below_conduction_edge_in_hse06_ev": 7.54, "notes_on_hse06": ["Here it lies within the valence band."]}, {"from_charge": "0", "to_charge": "−1", "above_valence_edge_in_hse06_ev": 7.98, "below_conduction_edge_in_hse06_ev": -0.47, "notes_on_hse06": ["Here it lies within the conduction band."]}, {"from_charge": "−1", "to_charge": "0", "above_valence_edge_in_hse06_ev": 3.7, "below_conduction_edge_in_hse06_ev": 3.81}], "u_by_charge_in_hse06_ev": {"+1": 0.04, "0": 4.63}, "states_in_hse06": [{"charge": "+2", "unpaired_electrons": 0, "lowest_of_the_charges_tried_at_fermi_levels": "below 1.24 eV", "formation_energy_in_r2scan_ev": 7.92, "correction_included_in_hse06_ev": 1.7, "bonds_of_the_added_Se": "O at 1.57, O at 1.64, O at 1.66, O at 1.67 Å", "unpaired_electrons_tried_in_either_method": [0, 2], "starts": {"HSE06": 1, "r²SCAN": 18}, "largest_force_ev_per_angstrom": 0.014, "relaxed_positions_of_atoms_that_moved_over_0.15_angstrom": {"O1": [3.78, 2.45, 1.86], "O2": [4.82, 1.73, 11.41], "O5": [1.09, 3.07, 8.2], "O27": [10.4, 4.16, 7.64], "O28": [1.51, 3.05, 5.48], "O30": [3.53, 2.97, 7.28], "O31": [10.63, 1.57, 8.08], "O32": [2.7, 7.54, 7.88], "O44": [5.55, 5.76, 2.07], "O49": [3.85, 4.48, 3.62], "O65": [5.45, 1.23, 7.24], "O72": [2.62, 3.24, 11.12], "Si96": [4.62, 1.38, 2.93], "Si101": [3.03, 3.19, 3.26], "Se108": [2.02, 3.5, 6.89]}}, {"charge": "+1", "unpaired_electrons": 1, "carriers": "on or beside the defect", "lowest_of_the_charges_tried_at_fermi_levels": "above 1.24 eV and below 1.28 eV", "formation_energy_in_r2scan_ev": 8.12, "correction_included_in_hse06_ev": 0.5, "bonds_of_the_added_Se": "O at 1.68, O at 1.69, O at 1.72, O at 1.88 Å", "atoms_with_most_spin": [{"atom": "O5", "spin": 0.42, "from_the_added_atom_angstrom": 1.9, "bonds": "Si at 1.68, Se at 1.88 Å"}, {"atom": "Se108", "spin": 0.26}, {"atom": "O28", "spin": 0.2, "from_the_added_atom_angstrom": 1.7, "bonds": "Si at 1.67, Se at 1.72 Å"}], "unpaired_electrons_tried_in_either_method": [1], "starts": {"HSE06": 1, "r²SCAN": 20}, "largest_force_ev_per_angstrom": 0.041, "relaxed_positions_of_atoms_that_moved_over_0.15_angstrom": {"O5": [1.07, 3.14, 8.42], "O8": [8.96, 4.19, 11.56], "O9": [10.94, 3.26, 10.13], "O23": [4.32, 6.83, 4.21], "O24": [1.66, 3.33, 2.64], "O25": [9.55, 1.61, 11.63], "O27": [10.4, 4.15, 7.68], "O28": [1.95, 3.68, 5.08], "O29": [9.89, 2.03, 5.67], "O30": [3.46, 2.94, 7.15], "O32": [2.66, 7.49, 7.94], "O34": [2.13, 5.14, 7.0], "O44": [5.62, 5.7, 2.02], "O46": [3.49, 0.78, 8.73], "O49": [4.0, 4.4, 3.61], "O52": [2.63, 8.47, 5.55], "O59": [6.41, 5.37, 4.45], "O60": [7.66, 11.16, 0.93], "O64": [10.94, 2.83, 3.53], "O72": [2.62, 3.21, 11.08], "Si84": [10.16, 3.1, 11.53], "Si87": [11.13, 3.04, 8.57], "Si92": [5.09, 5.59, 3.55], "Si101": [2.85, 3.3, 3.73], "Si102": [2.16, 6.05, 8.39], "Se108": [1.91, 3.47, 6.78]}}, {"charge": "0", "unpaired_electrons": 0, "carriers": "on or beside the defect", "lowest_of_the_charges_tried_at_fermi_levels": "above 1.28 eV and below 5.91 eV", "formation_energy_in_r2scan_ev": 8.6, "bonds_of_the_added_Se": "O at 1.71, O at 1.73, O at 1.82, O at 1.88 Å", "other_minima": [{"uncorrected_energy_over_this_in_hse06_ev": 0.29, "unpaired_electrons": 0}], "unpaired_electrons_tried_in_either_method": [0, 2], "starts": {"HSE06": 2, "r²SCAN": 38}, "largest_force_ev_per_angstrom": 0.037, "relaxed_positions_of_atoms_that_moved_over_0.15_angstrom": {"O5": [0.79, 3.11, 8.4], "O6": [8.32, 8.85, 2.19], "O7": [6.41, 3.49, 5.88], "O8": [9.01, 4.23, 11.88], "O9": [10.81, 3.36, 10.24], "O12": [1.21, 5.18, 11.35], "O13": [7.69, 1.87, 7.52], "O14": [8.66, 6.59, 0.98], "O16": [5.76, 6.82, 11.0], "O17": [2.95, 5.28, 9.38], "O21": [9.22, 11.26, 6.92], "O24": [1.65, 3.39, 3.05], "O25": [9.61, 1.62, 11.79], "O28": [2.75, 4.01, 5.41], "O29": [9.64, 2.21, 5.79], "O30": [3.13, 3.05, 7.68], "O31": [10.23, 1.73, 8.28], "O32": [2.57, 7.41, 7.84], "O33": [8.03, 6.09, 10.1], "O34": [1.56, 5.11, 7.08], "O35": [10.25, 9.3, 10.95], "O36": [11.38, 3.22, 1.21], "O37": [10.49, 6.11, 10.89], "O39": [6.08, 1.78, 2.89], "O42": [8.63, 11.19, 10.19], "O43": [2.49, 10.04, 7.71], "O44": [5.65, 5.83, 1.89], "O49": [4.17, 4.35, 3.32], "O50": [10.78, 8.18, 1.69], "O52": [2.64, 8.49, 5.5], "O53": [0.58, 6.36, 9.11], "O54": [0.7, 7.76, 11.31], "O59": [6.44, 5.55, 4.33], "O62": [6.92, 0.96, 5.22], "O64": [10.9, 2.83, 3.67], "O65": [5.1, 1.48, 6.93], "O66": [3.66, 1.94, 4.1], "O71": [6.36, 7.55, 8.53], "Si74": [0.31, 6.34, 10.69], "Si75": [0.11, 3.68, 2.69], "Si81": [9.19, 1.4, 7.11], "Si82": [6.52, 1.97, 6.4], "Si84": [10.2, 3.13, 11.7], "Si87": [10.95, 3.14, 8.67], "Si92": [5.12, 5.64, 3.41], "Si98": [7.38, 4.57, 5.18], "Si100": [9.01, 5.76, 11.36], "Si101": [3.0, 3.44, 3.95], "Si102": [1.96, 6.03, 8.36], "Si105": [9.31, 7.6, 2.07], "Si106": [5.31, 5.4, 0.36], "Se108": [1.72, 3.41, 6.79]}}, {"charge": "−1", "unpaired_electrons": 1, "carriers": "on or beside the defect", "lowest_of_the_charges_tried_at_fermi_levels": "above 5.91 eV", "formation_energy_in_r2scan_ev": 13.47, "correction_included_in_hse06_ev": 0.32, "bonds_of_the_added_Se": "O at 1.77, O at 1.84, O at 1.98, O at 2.17 Å", "atoms_with_most_spin": [{"atom": "Se108", "spin": 0.59}, {"atom": "O30", "spin": 0.21, "from_the_added_atom_angstrom": 2.2, "bonds": "Si at 1.56, Se at 2.17 Å"}], "other_minima": [{"uncorrected_energy_over_this_in_hse06_ev": 0.18, "unpaired_electrons": 1}], "unpaired_electrons_tried_in_either_method": [1], "starts": {"HSE06": 2, "r²SCAN": 29}, "largest_force_ev_per_angstrom": 0.02, "relaxed_positions_of_atoms_that_moved_over_0.15_angstrom": {"O3": [5.79, 9.35, 1.68], "O5": [0.87, 3.41, 8.57], "O8": [8.85, 4.26, 11.77], "O9": [10.57, 3.23, 10.14], "O14": [8.72, 6.62, 0.9], "O16": [5.73, 6.82, 11.08], "O23": [4.31, 6.83, 4.16], "O24": [1.65, 3.32, 2.51], "O25": [9.47, 1.62, 11.85], "O28": [1.8, 3.87, 4.92], "O30": [3.48, 3.06, 7.18], "O32": [2.63, 7.41, 7.92], "O34": [1.87, 5.14, 6.93], "O36": [11.22, 3.32, 1.05], "O37": [10.44, 6.04, 10.7], "O43": [2.45, 10.03, 7.73], "O44": [5.59, 5.72, 1.95], "O46": [3.53, 0.78, 8.71], "O49": [3.97, 4.39, 3.48], "O50": [10.84, 8.16, 1.66], "O52": [2.63, 8.44, 5.56], "O53": [0.61, 6.27, 8.97], "O54": [0.58, 7.8, 11.1], "O59": [6.37, 5.35, 4.37], "O60": [7.58, 11.13, 0.94], "O68": [4.31, 9.33, 3.86], "Si73": [8.2, 0.84, 11.2], "Si74": [0.26, 6.33, 10.53], "Si84": [10.02, 3.12, 11.62], "Si87": [11.04, 3.15, 8.63], "Si90": [2.03, 8.63, 7.04], "Si92": [5.05, 5.57, 3.48], "Si100": [8.97, 5.78, 11.25], "Si101": [2.74, 3.39, 3.75], "Si102": [2.05, 5.95, 8.31], "Si104": [4.31, 2.05, 8.02], "Se108": [1.4, 3.46, 6.66]}}], "notes_on_the_results": {"warnings": ["HSE06 often shares a hole between two O in silica, as at five of our six sites of Al there, where spin resonance finds it on one."]}}